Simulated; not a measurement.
{"formula": "ZnScF5", "space_group": "C2/c", "property": "refractive index and optical absorption", "method": {"name": "r²SCAN by independent particles, moved to HSE06's gap, without excitons, local fields, phonons or spin–orbit coupling", "program": "dft", "known_error": "In our tests on 54 crystals with direct gaps over 1.2 eV, it missed the refractive index measured below the gap by 3% on average, while Abbe numbers were about a quarter too high, and absorption near the edge was often only half the measured."}, "notes": ["The onsets rest on HSE06's gap, which is too narrow in such halides, and leave out excitons, which lower a real edge and so take back part of that error. In our tests on five, that gap lay from 1.5 eV under the measured edge of absorption to 0.3 above it.", "The remaining notes are on the crystal's structure and ground state.", "The gap of a halide in r²SCAN is typically 25 to 35% too narrow, by our tests."], "caution": "The crystal's structure or ground state is in some doubt; see the notes after the results.", "values": {"refractive_index_at_long_wavelengths": 1.48, "electronic_permittivity": 2.18, "refractive_index_at_589_nm": 1.49, "refractive_index_at_589_nm_by_polarisation": {"along c": 1.46, "perpendicular to the bc plane": 1.5, "along b": 1.5}, "birefringence_at_long_wavelengths": 0.038, "birefringence_at_589_nm": 0.04, "abbe_number": 79, "onset_of_direct_absorption_at_1_per_μm_eV": 8.46, "onset_above_band_gap_eV": 0.46, "onset_of_direct_absorption_at_10_per_μm_eV": 8.72, "direct_absorption_at_589_nm_per_μm": 0, "efficiency_of_an_ideal_solar_cell_0.5_μm_thick_by_direct_absorption_percent": 0.0}, "structure": {"cell": {"a": 8.631, "b": 6.318, "c": 7.727, "beta": 117.02}, "sites": [["Zn", "4e", 0, 0.5181, 0.25], ["Sc", "4a", 0, 0, 0], ["F", "4e", 0, 0.8875, 0.25], ["F", "8f", 0.0319, 0.3033, 0.4527], ["F", "8f", 0.2448, 0.445, 0.8562]], "relaxed_in": "r²SCAN", "starting_structure": "a calculated one from the Alexandria database"}, "ground_state": {"method": "r²SCAN", "program": "dft", "energy_above_hull_meV_per_atom": 63, "magnetic_order": "none"}, "notes_on_the_results": {"notes": ["Every transition is moved up by 1.81 eV, which makes the least direct gap 8.00 eV, as in HSE06. That is also its band gap.", "The transition across r²SCAN's least direct gap, at Γ, is weak: its Kane energy 2|p|²/m is 0.01 eV, as a mean over polarisations. The first transition at that point whose mean Kane energy is 1 eV or more lies 0.98 eV higher.", "Direct absorption that is under 1 per μm, but can still matter in a thick piece, begins at the least direct gap of 8.00 eV.", "Some polarisation reaches 1 per μm at 8.42 eV, and at 8.54 eV all of them do, a spread of 0.12 eV. The first polarisation lies along b and the last at 14° from c, 90° apart.", "Up to 15 eV, the mean ε₂, smoothed by 0.1 eV, has peaks of 2.7 at 10.0 eV, 2.2 at 11.2 eV and 2.1 at 12.3 eV.", "The remaining notes are on the crystal's structure and ground state.", "The crystal's relaxation moved far from the starting structure."]}, "run_times": {"this_property": ["HSE06 single point with band energies (14 atoms, 32 k-points, bands at 2 k-points): 15 s on 16 vCPUs (AMD EPYC).", "r²SCAN single point with independent-particle optics (14 atoms, 96 k-points, 48-point k-mesh for the optics, 112 bands, k·p interpolation between the k-points): 56 s on 4 vCPUs (AMD EPYC).", "r²SCAN single point with independent-particle optics (14 atoms, 96 k-points, 1 k-point for the optics, 39 empty bands): 19 s on 4 vCPUs (AMD EPYC).", "Together these used 9.0 vCPU-minutes."]}}